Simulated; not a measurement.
{"what": "Modifying a surface, as before an etch: OH replaced by Cl, on hydroxylated α-Al₂O₃(0001), with 15.3 bridging OH per nm²", "coverage": "21 exchanges in the cell, which is 15.3 per nm², or 3 for each (1×1) cell of the unreconstructed face", "series": "The coverage changes, through 1, 7, 14 and 21 in the cell.", "method": "Plane-wave PAW DFT in our DFT code, with a smooth cutoff centred on 570 eV, a Γ-centred 2×2 mesh, a dipole correction, and Gaussian smearing of 0.02 eV, extrapolated to zero. Slabs and gases were relaxed in r²SCAN+rVV10. RPBE, rev-vdW-DF2 and HSE06 are single points on the r²SCAN+rVV10 structures and lattice, and of those only rev-vdW-DF2 has dispersion. The cell keeps the untreated lattice, so a modified layer can be strained. Energies have no zero-point, thermal or spin–orbit terms, and none is a barrier. Each slab's energy had a search for lower electronic states, spin-polarised ones included (a lighter one in HSE06). Each gas is the lowest of a few shapes, in each functional's own lowest spin, which needn't be the measured ground state.", "starting_surface": "Al₄₉H₂₁O₈₄, over 137.0 Å². The slab was cut from the bulk crystal, with 4 Al–O₃–Al layers, of which the lowest is held. Each outer Al was replaced by three H. Its back is bare and relaxed.", "search": "Basin hopping with short anneals, on the learned potentials PET-MAD-XS and PET-MAD-S (1.6), which have no spin, tried 61,984 structures, with the added atoms on the surface, in its bonds and beneath it. From the lowest, 400 more were tried on another learned potential. In at least one round the lowest there didn't count, as part of its layer had come off or stood too high. The lowest structures at a neighbouring coverage (after a further search) and with other added elements were also tried here, first on a learned potential. The surface's own atoms could move, but none was added or lost beyond the exchange, which fixes only the net composition. A structure didn't count if a molecule had come off (but for a hydride that hydrogen bonds hold), if two like added atoms had bonded, if one lay among the held atoms, or if it stood over 6 Å above the starting top. DFT calculated 20 of them and relaxed 20, with PET-MAD-S choosing the optimiser's steps. The lowest in this cell needn't be the real surface's form, nor one that it can reach.", "known_errors": "This surface's values haven't been checked against measurements. On elemental metals, r²SCAN+rVV10 overbound 14 measured adatoms by a mean 12% of their bonds (0.41 eV), and RPBE erred by 5%. Against nine measured enthalpies of reactions among main-group gases, the bare electronic energies were off by a mean 2% (0.16 eV) in r²SCAN+rVV10, 8% in RPBE, 5% in rev-vdW-DF2 and 2% in HSE06. Against four of tungsten's fluorides, which also lack spin–orbit coupling, r²SCAN+rVV10 overbound by a mean 7% (0.9 eV). Removal energies haven't been checked against measurements, and aren't etch rates. They can jump by several eV between coverages, with how well the hole heals. Of about 1,600 whose remaining atoms another calculation also reached, a fifth were over 10% lower with the rest in its lowest known form. RPBE's removal energies can be far below the others'. In one test each on Si, TiN and HfO₂, relaxing the slabs in RPBE at its own volume raised them by 1, 5 and 19% (up to 0.65 eV), which closed under a fifth of that difference. A second search, twice as hard and from another seed, ended over 0.05 eV a cell above or below the first in 3 of 78 plain overlayers, and in 33 of 76 rebuilt layers. Those 33 differed by a median 3% of the mean reaction energy (0.04 eV), and four by over 10%. On the same structures and one k-point, VASP differed from our DFT code by a mean 0.7% in both 173 reaction energies (0.01 eV) and 100 removal energies (0.03 eV). Lower structures can still have been missed. A rebuilt layer's shift of levels depends on the structure that its search ended in, which all the methods share. In 76 such layers a second search moved it by a mean 22% (0.24 eV) in r²SCAN+rVV10, and by up to 2 eV, with a change of sign. It moved 78 plain overlayers' shifts by a mean 4%, and seven of those by 0.05 to 0.5 eV.", "lowest_structure_in_r²SCAN+rVV10": "Back bonds broken in the cell, besides those of the atoms that were exchanged: 11. Added atoms that lie beneath a neighbour: 4. Atoms other than H, N, O, S and halogens that lie over 1.2 Å from the starting places that they best match: 4 Al (up to 7.8 Å; 4 lifted by over 1.5 Å, and at most 5.5). New bonds among the surface's own atoms: 1 Al–O. New bonds to the starting surface's terminal groups aren't counted, though those can take part.", "reaction_energies_eV (negative is downhill)": [{"reaction": "OH(surface) + HCl(g) → Cl(surface) + H₂O(g)", "mean_from_the_starting_surface": {"r²SCAN+rVV10": 0.61, "RPBE": 0.28, "rev-vdW-DF2": 0.52, "HSE06": 0.49}, "methods_on_its_sign": "they agree", "mean_from_14_to_21_in_the_cell": {"r²SCAN+rVV10": 0.94, "RPBE": 0.74, "rev-vdW-DF2": 0.86, "HSE06": 0.87}}, {"reaction": "OH(surface) + 1/2 Cl₂(g) → Cl(surface) + 1/2 O₂(g) + 1/2 H₂(g)", "mean_from_the_starting_surface": {"r²SCAN+rVV10": 2.14, "RPBE": 1.74, "rev-vdW-DF2": 2.08, "HSE06": 2.12}, "methods_on_its_sign": "they agree"}], "taking_off_an_atom": {"about": "The energy to take one atom of the surface into the gas, alone or with ligands from within 5 Å. PET-MAD-S ranked up to 12 unlike atoms that have enough within that reach, mostly with only their own and the nearest others, and DFT relaxed what the easiest of those left behind. That had no further search, so each value is an upper bound on its reaction's energy in this cell. A lone atom was taken from a modified site. Bonds and moves are net changes, since a like atom can drop into the hole. Only these products were tried.", "from_this_surface": [{"leaves_as": "AlCl₃(g)", "its_unpaired_electrons_in_r²SCAN+rVV10": 0, "energy_eV": {"r²SCAN+rVV10": 1.05, "RPBE": 0.07, "rev-vdW-DF2": 0.93, "HSE06": 0.51}, "methods_on_the_sign": "they agree", "bonds_cut": {"Al–Cl": 2}, "its_ligands": "It had 3 of its 3 ligands already.", "atoms_tried": 4, "largest_move_of_the_rest_Å": 0.42}]}, "the_modified_layer": {"about": "All in r²SCAN+rVV10, as means over each group. For the surface's own atoms, two numbers are the values before and after the modification. Bonds are judged by distance. A back bond joins two of the starting surface's atoms, other than H and terminal groups, and counts as broken once it's 25% longer or another atom has gone into it. ICOHP (more negative for a stronger covalent bond, and not a bond energy) and the bond order ICOBI come from our DFT code's own, still provisional projection, and compare only between bonds of the same elements. Bader's charges are left out where their basins are in doubt. Löwdin's depend on the projection, and show only trends.", "added_atoms": [{"atoms": "11 Cl, bonded to 2 Al", "height_over_those_Å": 1.5, "Bader_charge_e": -0.84, "Löwdin_charge_e": -0.18, "Cl–Al": {"length_Å": 2.322, "range_Å": [2.17, 2.5], "ICOHP_eV": -4.55, "ICOBI": 0.51}}, {"atoms": "6 Cl, bonded to 1 Al", "height_over_those_Å": 0.6, "Bader_charge_e": -0.81, "Löwdin_charge_e": -0.29, "Cl–Al": {"length_Å": 2.088, "ICOHP_eV": -7.32, "ICOBI": 0.92}}, {"atoms": "4 Cl, bonded to 2 Al, with at least one of those over 0.6 Å above it", "height_over_those_Å": -0.7, "Bader_charge_e": -0.83, "Löwdin_charge_e": -0.15, "Cl–Al": {"length_Å": 2.291, "range_Å": [2.19, 2.44], "ICOHP_eV": -4.64, "ICOBI": 0.55}}], "lowest_and_highest_added_atom_over_the_starting_top_Å": [-2.08, 5.05], "mean_distance_to_the_nearest_like_added_atom_Å": {"Cl": 3.2}, "the_surface's_atoms": [{"atoms": "3 Al, bonded to 1 Cl of the added atoms", "rise_Å": -0.32, "Bader_charge_e": [2.6, 2.57], "change_of_Löwdin_charge_e": -0.03, "back_bonds_an_atom": {"before": 6.0, "kept": 3.7, "lost_in_the_exchange": 2.3}, "kept_back_bonds": {"to": "O", "length_Å": [1.909, 1.812], "ICOHP_eV": [-4.77, -5.47], "ICOBI": [0.407, 0.496]}}, {"atoms": "5 Al, bonded to 2 Cl of the added atoms", "rise_Å": -0.1, "Bader_charge_e": [2.6, 2.56], "change_of_Löwdin_charge_e": -0.12, "back_bonds_an_atom": {"before": 6.0, "kept": 3.0, "lost_in_the_exchange": 3.0}, "kept_back_bonds": {"to": "O", "length_Å": [1.892, 1.83], "ICOHP_eV": [-4.89, -5.31], "ICOBI": [0.413, 0.493]}}, {"atoms": "2 Al, bonded to 3 Cl of the added atoms", "rise_Å": 0.06, "Bader_charge_e": [2.6, 2.55], "change_of_Löwdin_charge_e": -0.25, "back_bonds_an_atom": {"before": 6.0, "kept": 3.0, "lost_in_the_exchange": 3.0}, "kept_back_bonds": {"to": "O", "length_Å": [1.932, 1.919], "ICOHP_eV": [-4.17, -4.14], "ICOBI": [0.341, 0.371]}}, {"atoms": "1 lifted Al, bonded to 3 Cl of the added atoms", "rise_Å": 2.39, "Bader_charge_e": [2.6, 2.51], "change_of_Löwdin_charge_e": -0.27, "back_bonds_an_atom": {"before": 6.0, "kept": 0.0, "broken": 3.0, "lost_in_the_exchange": 3.0, "new": {"O": 1.0}}}, {"atoms": "1 lifted Al, bonded to 4 Cl of the added atoms", "rise_Å": 5.49, "Bader_charge_e": [2.6, 2.47], "change_of_Löwdin_charge_e": -0.37, "back_bonds_an_atom": {"before": 6.0, "kept": 0.0, "broken": 3.0, "lost_in_the_exchange": 3.0}}, {"atoms": "2 lifted Al, bonded to 5 Cl of the added atoms", "rise_Å": 4.96, "Bader_charge_e": [2.6, 2.48], "change_of_Löwdin_charge_e": -0.42, "back_bonds_an_atom": {"before": 6.0, "kept": 0.0, "broken": 2.5, "lost_in_the_exchange": 3.5}}], "broken_back_bonds_in_the_cell": 11}, "levels_eV": {"about": "The edges are the highest filled and lowest empty levels on the mesh, from the vacuum over the top face. The whole slab's are often states of its untreated back. They are a thin slab's, which may be surface states, and aren't the bulk's ionisation energy or electron affinity.", "edges": {"r²SCAN+rVV10": {"before": {"whole_slab": [-5.57, -0.57]}, "after": {"whole_slab": [-7.68, -2.68]}}, "HSE06": {"before": {"whole_slab": [-6.32, -0.63]}, "after": {"whole_slab": [-8.42, -2.65]}}}, "rise_of_the_vacuum_level_over_the_held_atoms'_potential": {"r²SCAN+rVV10": 2.56, "RPBE": 2.47, "rev-vdW-DF2": 2.44, "HSE06": 2.61}}, "other_structures": {"others_that_r²SCAN+rVV10_relaxed_to_within_0.01_to_0.2_eV_a_cell": 2, "some_with_other_sites_or_bonds (which needn't be the next lowest)": [{"r²SCAN+rVV10_energy_above_this_one_eV_a_cell": 0.3, "added_atoms": "9 Cl bonded to 1 Al; 7 Cl bonded to 2 Al; 4 Cl bonded to 2 Al, with at least one of those over 0.6 Å above it; 1 Cl bonded to 1 Al, with at least one of those over 0.6 Å above it. Broken bonds of the surface's own: 12."}]}, "structure": {"about": "Relaxed in r²SCAN+rVV10, in Cartesian Å, and without its 63 deepest atoms.", "cell": [[12.576, 0.0, 0.0], [-6.288, 10.891, 0.0], [0.0, 0.0, 27.0]], "added": ["Cl 6.31 5.70 14.53", "Cl 4.74 2.53 14.07", "Cl 6.70 8.87 14.02", "Cl -2.58 9.09 13.95", "Cl 8.03 3.18 12.70", "Cl 3.95 7.97 12.44", "Cl 1.22 0.20 11.81", "Cl 5.27 5.09 11.61", "Cl 7.63 7.36 11.44", "Cl -2.56 9.48 10.70", "Cl 3.67 2.24 10.30", "Cl -1.72 6.25 9.41", "Cl 2.01 9.04 9.22", "Cl 5.61 9.68 9.21", "Cl 9.60 1.56 9.19", "Cl 1.72 5.73 9.03", "Cl 6.98 3.56 8.98", "Cl 6.41 0.43 8.94", "Cl -0.06 2.12 8.93", "Cl 4.64 6.89 8.88", "Cl -4.24 7.35 7.39"], "others": ["Al 6.12 3.83 13.21", "Al 5.81 7.09 12.81", "Al -4.12 9.16 12.55", "Al 2.68 0.42 10.11", "O 2.04 0.15 8.53", "Al 0.30 0.15 7.81", "Al 2.74 7.59 7.78", "Al 7.94 1.66 7.77", "Al -2.11 6.54 7.36", "Al 0.83 9.84 7.22", "Al 10.83 2.17 7.20", "Al 5.48 8.24 7.17", "Al 1.71 5.09 6.96", "Al 2.79 0.52 6.95", "Al 6.25 3.76 6.94", "O 8.38 0.14 6.63", "O 3.81 8.74 6.61", "O 11.22 0.48 6.61", "O 1.35 8.22 6.56", "O 9.15 2.56 6.55", "O 6.63 9.50 6.53", "O -1.37 7.84 6.48", "O 3.99 1.64 6.46", "O 2.95 6.33 6.44", "O 6.71 2.07 6.44", "O 4.68 4.20 6.44", "O 2.13 3.52 6.44", "O -2.33 5.11 6.42", "O 0.20 5.69 6.39", "O 1.12 0.97 6.37", "O -0.59 10.33 6.35", "O -3.19 9.84 6.35", "O -0.63 3.16 6.33", "O 7.48 4.79 6.30", "O 5.76 6.76 6.28", "Al 3.60 10.39 5.69", "Al 8.99 4.20 5.58", "Al 5.40 1.01 5.55", "Al 4.47 5.73 5.55", "Al 0.03 7.25 5.54", "Al -4.45 8.91 5.54", "Al 0.88 2.61 5.53", "Al 3.60 3.11 5.36", "Al -1.75 9.30 5.35", "Al -0.92 4.66 5.29", "Al 7.10 6.16 5.17", "Al -0.01 0.02 5.15", "Al 2.69 7.80 5.15", "Al 8.10 1.59 5.14"]}, "beyond_DFT": {"method": "The RPA is exact exchange and the random-phase approximation's correlation on PBEsol's orbitals, in our DFT code, as single points without spin on the r²SCAN+rVV10 structures, and rSE adds renormalised single excitations. The slabs have one shifted k-point, or 2×2 where that needed a large correction, and 10 Å or more of vacuum, and the response a cutoff of 200 eV, with our DFT code's own corrections for the mesh and that cutoff. A 2×2 mesh moved three such energies by at most 2%, and six with large corrections by 1 to 22% (about 0.02 eV at most). 400 eV moved three on Si(100) by about 1%. These values haven't been checked against measurements.", "k_mesh": "1×1", "reaction": "OH(surface) + HCl(g) → Cl(surface) + H₂O(g)", "mean_from_the_starting_surface_eV": {"RPA": 0.58, "RPA+rSE": 0.64}}, "run_times": ["r²SCAN+rVV10 relaxation of the starting surface in our DFT code, with other functionals' single points (154 atoms): 401 s on 16 vCPUs (AMD EPYC).", "r²SCAN+rVV10 relaxations of a gas in our DFT code, with other functionals' single points, 6 runs (2 to 4 atoms): 29 to 800 s each on 8 vCPUs (AMD EPYC).", "relaxations with the treatment undone, on the learned potential PET-MAD-S (1.6): 220 s on 16 vCPUs (AMD EPYC).", "HSE06 single points in our DFT code, from r²SCAN+rVV10's states, 2 runs (133 to 154 atoms): 37 to 54 s each on one H100.", "basin hopping on the learned potentials PET-MAD-XS and PET-MAD-S (1.6), 2 runs (133 atoms): 5,081 to 5,483 s each on 16 vCPUs (Intel Xeon).", "random changes to structures, with no calculation, 2 runs: 8 to 10 s each on 4 vCPUs (AMD EPYC).", "relaxations with a learned potential, and not DFT, 3 runs (133 atoms): 3 to 48 s each on one shared H100.", "r²SCAN+rVV10 relaxations of a coverage's candidates in our DFT code, with other functionals' single points (133 atoms): 2,265 s on 16 vCPUs (AMD EPYC).", "basin hopping on the learned potentials PET-MAD-XS and PET-MAD-S (1.6) (133 atoms): 5,611 s on 32 vCPUs (AMD EPYC).", "r²SCAN+rVV10 relaxations of the surfaces that products leave behind, in our DFT code, with other functionals' single points (129 atoms): 648 s on 16 vCPUs (AMD EPYC).", "the RPA on PBEsol's orbitals, in our DFT code, 3 runs (2 to 133 atoms): 12 to 73 s each on one H100.", "the RPA on PBEsol's orbitals, in our DFT code (154 atoms): 65 s on one H200."]}